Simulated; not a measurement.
{"film": "amorphous Ga–Zn oxide (Ga:Zn = 1:1)", "defect": "two H in an oxygen vacancy", "method": "Plane-wave PAW DFT in VASP 6.6.1, with the potentials In_d, Ga_d_GW, Zn, O and H, at 450 eV, in a periodic amorphous cell of about 72 metal atoms, made self-consistent at the one k-point (¼, ¼, ¼). Each run begins with a rough one in PBEsol, which in a charged cell gives a BRMIX warning, as it starts from neutral atoms. Every run is a single point at a structure that r²SCAN relaxed in our DFT code, in a cell that a learned potential had quenched. A defect's structure is a minimum from a search about one site. It needn't be the lowest there, nor its charge the stable one. The cell has one defect for about 100 O, and a uniform background cancels any charge. Its O are matched to the perfect film's by the least movement, which also names any vacant site, and a distance from the defect is from the nearest of that site and its H. r²SCAN and LAK are meta-GGAs, and HSE06 is a screened hybrid. A quadrupole coupling, as NMR sees it, is C_Q = eQV_zz/h, where V_zz is the largest principal value in size of the electric field gradient at the nucleus, with the atoms at rest and no spin. η is that tensor's asymmetry, from 0 to 1, and near 1 the sign of C_Q means little. Q is 2.85783 for ²H, −25.58 for ¹⁷O, 772 for ¹¹⁵In, 107 for ⁷¹Ga and 122 for ⁶⁷Zn, in mb (Pyykkö, Mol. Phys. 116, 1328, 2018), the last good to 8%. The cores are frozen, so their polarisation is left out. The atoms described are any H, any hydroxyl's O, the nearest metal to any H on metal and, where electrons are trapped, the nearby metal or pair of metals whose spheres gain most s electrons in r²SCAN. Beside an H, those must also match the metals that hold the electrons in our DFT code. If that leaves no O or no metal, the most changed one is added, which is that within 4 Å whose 1s level the defect moves most, up or down. In, Ga and Zn count as bonded to O within 2.65, 2.35 and 2.5 Å, and to H within 2.45, 2.2 and 2.25, and H to O within 1.3.", "film's_making": "The film is modelled by 8 cubic, periodic and stoichiometric cells of 162 atoms, with no surface and no hydrogen of their own. A learned potential cooled each from a melt, at 10 K/ps from 1,900 to 700 K, at no pressure. r²SCAN relaxed the cells to zero pressure, though a cube keeps a shear stress of about 1 GPa, and aged them: it put a vacancy (neutral, and +2) or a proton at each O, or a hydride beside each metal atom, relaxed, undid that and relaxed again, and kept any form that was over 0.04 eV lower with no O–O or metal–metal bond. A wider search can still find lower ones. A sputtered or ALD film isn't made so, and its structure may differ.", "known_errors": "Against PySCF's r²SCAN with all electrons in 11 small molecules, the gradients at In, Ga and Zn were on average 10 to 12% too small with the usual potentials, and 2 to 4% with semicore ones, which free the next s and p shells. With either they were about 4% too small at O, and 3% too large at H. In four cells of amorphous InGaZnO₄, semicore potentials raised In's by 10%, Ga's by 9% and Zn's by 4%. No value here is corrected for that. In five defects' cells with the usual potentials, a cutoff of 600 eV or four k-points moved an element's in r²SCAN by under 1% on average. No larger cell was tried, and no second code has repeated a film.", "lab_check": "Against seven measured couplings of Zn, Ga and O in crystalline oxides and hydroxides, r²SCAN's median miss was 20%, which misses our bar of 15%, LAK's 20% and HSE06's 18%. r²SCAN's were 20 to 26% too small at three Ga, 43% at the one Zn, and up to 17% too large at three O. With semicore potentials, which we tried afterwards, its median miss was 18%. We found none at In or H, or in a film.", "series": "Quadrupole couplings: pairs of H in oxygen vacancies in amorphous Ga–Zn oxide (Ga:Zn = 1:1)", "cell": {"name": "cell 7, site 116", "atoms_with_no_defect": "Ga36 Zn36 O90", "side_Å": 12.69, "film's_density_g/cm³": 5.17}, "charge": "0", "hydrogen_is": "two H on metals", "metals_about_the_vacant_site_in_the_perfect_film": "Ga2Zn", "atoms_within_4_Å_of_the_defect_or_described_below,_by_their_numbers_in_this_cell,_xyz_in_Å": "the vacant site: -0.17 -1.40 0.21; H 161: 0.00 0.00 0.00; H 162: 0.26 -2.16 0.33; Ga 9: -1.53 0.12 -0.18; Ga 8: 0.81 -1.63 1.73; Zn 60: 0.15 -2.81 -1.36; O 97: -1.92 1.51 1.05; O 122: -0.65 -0.66 2.72; O 138: -1.76 0.14 -2.04; O 156: 0.39 -3.04 2.92; O 90: 1.74 -3.95 -1.14; O 76: 2.73 -2.71 1.50; O 102: 0.82 -1.40 -2.49; O 126: -3.07 -0.84 0.32; Ga 12: -0.18 0.04 -2.99; O 125: -1.70 -3.51 -1.51; O 74: 1.96 -0.27 2.27; O 154: -0.26 -5.13 0.35; Ga 21: -1.32 1.08 2.76; O 110: 0.73 1.60 -2.74; Ga 24: 3.09 -3.85 0.11; Zn 45: 0.17 -4.96 2.27; Ga 35: -2.04 -4.66 -0.02; O 109: -0.40 3.61 -0.80; Zn 46: -3.46 -2.09 1.80; Ga 5: 0.84 -5.60 -1.11; Ga 18: -0.94 -2.07 3.92; Ga 1: -0.57 2.91 -2.45; Zn 53: -1.69 3.41 0.60; O 114: 2.85 2.52 -1.04; Zn 57: 2.45 -3.55 3.31; Ga 26: 1.58 1.04 3.52", "nuclei": [{"nucleus": "²H of atom 161", "is": "an H on metal", "neighbours_(and_how_many_O_each_metal_has)": "Ga at 1.54 Å (3 O); nearest O at 2.66 and 2.69 Å; H at 2.20 Å", "C_Q_MHz": {"r²SCAN": 0.078, "LAK": 0.081, "HSE06": 0.079}, "η": {"r²SCAN": 0.06, "LAK": 0.06, "HSE06": 0.06}}, {"nucleus": "²H of atom 162", "is": "an H on metal", "neighbours_(and_how_many_O_each_metal_has)": "Ga at 1.59 Å (4 O), Zn at 1.81 Å (3 O); nearest O at 2.74 and 2.75 Å; H at 2.20 Å", "C_Q_MHz": {"r²SCAN": 0.097, "LAK": 0.1, "HSE06": 0.1}, "η": {"r²SCAN": 0.05, "LAK": 0.05, "HSE06": 0.05}}, {"nucleus": "¹⁷O of atom 102", "is": "the most changed O within 4 Å", "neighbours_(and_how_many_O_each_metal_has)": "Ga at 1.83 Å (4 O), Ga at 1.87 Å (4 O), Zn at 1.93 Å (3 O)", "from_the_defect_Å": 2.88, "in_the_perfect_film": "Ga at 1.81 Å (4 O), Ga at 1.84 Å (4 O), Zn at 1.95 Å (4 O)", "moved_from_there_Å": 0.09, "in_the_perfect_film_in_r²SCAN": {"C_Q_MHz": 5.21, "η": 0.18}, "C_Q_MHz": {"r²SCAN": 5.36, "LAK": 4.93, "HSE06": 5.59}, "η": {"r²SCAN": 0.14, "LAK": 0.14, "HSE06": 0.12}}, {"nucleus": "⁷¹Ga of atom 9", "is": "the nearest metal to an H on metal", "neighbours": "O at 1.87, 1.88 and 1.90 Å; H at 1.54 Å; nearest metal Zn at 3.08 Å", "from_the_defect_Å": 1.54, "in_the_perfect_film": "O at 1.84, 1.84, 1.86 and 1.87 Å; nearest metal Zn at 3.13 Å", "moved_from_there_Å": 0.31, "in_the_perfect_film_in_r²SCAN": {"C_Q_MHz": 7.3, "η": 0.37}, "C_Q_MHz": {"r²SCAN": 32.4, "LAK": 32.2, "HSE06": 33.1}, "η": {"r²SCAN": 0.85, "LAK": 0.86, "HSE06": 0.85}}, {"nucleus": "⁷¹Ga of atom 8", "is": "the nearest metal to an H on metal", "neighbours": "O at 1.86, 1.89, 2.02 and 2.21 Å; H at 1.59 Å; nearest metal Ga at 2.84 Å", "from_the_defect_Å": 1.59, "in_the_perfect_film": "O at 1.83, 1.86, 1.89, 1.99 and 2.22 Å; nearest metal Ga at 2.87 Å", "moved_from_there_Å": 0.2, "in_the_perfect_film_in_r²SCAN": {"C_Q_MHz": 22.9, "η": 0.31}, "C_Q_MHz": {"r²SCAN": 24.0, "LAK": 24.3, "HSE06": 24.5}, "η": {"r²SCAN": 0.91, "LAK": 0.9, "HSE06": 0.9}}], "other_atoms_within_4_Å": {"columns": "the atom (and its neighbours), its distance from the defect in Å, C_Q in MHz in the perfect film in r²SCAN, the same here in r²SCAN, LAK and HSE06, and η here in r²SCAN", "rows": ["Zn 60 (3 O and 1 H, was 4 O) 1.81 9.7 24.5 24.7 24.8 0.24", "O 97 (Ga2Zn2, was Ga2Zn) 2.66 4.84 2.73 2.55 2.84 0.91", "O 122 (Ga3) 2.67 4.03 4.64 4.36 4.83 0.42", "O 138 (Ga2Zn) 2.69 5.01 4.37 4.09 4.54 0.80", "O 156 (Ga2Zn2) 2.74 2.63 2.63 2.46 2.80 0.15", "O 90 (Ga2Zn) 2.75 4.54 4.40 4.16 4.54 0.67", "O 76 (Ga2Zn2) 2.79 -4.09 -4.39 -4.20 -4.52 0.22", "O 126 (GaZn3) 2.95 2.34 3.31 3.09 3.42 0.40", "Ga 12 (4 O) 3.00 -9.8 8.7 8.7 8.9 0.74", "O 125 (Ga2Zn) 3.01 6.23 6.49 6.11 6.66 0.35", "O 74 (Ga2Zn) 3.02 4.09 4.48 4.11 4.70 0.81", "O 154 (Ga2Zn) 3.02 6.41 6.45 6.10 6.58 0.29", "Ga 21 (4 O) 3.24 -11.7 -15.5 -15.4 -16.2 0.17", "O 110 (Ga2Zn) 3.25 4.91 5.00 4.68 5.19 0.25", "Ga 24 (4 O) 3.30 24.5 23.1 23.3 24.1 0.47", "Zn 45 (4 O) 3.41 17.1 16.2 16.5 16.7 0.07", "Ga 35 (4 O) 3.42 14.9 15.2 15.2 15.8 0.53", "O 109 (GaZn2) 3.71 3.76 4.34 3.92 4.53 0.58", "Zn 46 (4 O) 3.72 25.7 25.9 26.4 26.2 0.59", "Ga 5 (4 O) 3.78 -19.3 -20.6 -20.5 -21.6 0.72", "Ga 18 (4 O) 3.79 22.7 21.2 21.4 22.0 0.85", "Ga 1 (4 O) 3.84 -23.6 -24.1 -24.1 -25.5 0.37", "Zn 53 (4 O) 3.85 16.0 21.6 22.0 22.0 0.45", "O 114 (Zn4) 3.94 2.22 2.01 2.03 2.02 0.52", "Zn 57 (5 O, was 4 O) 3.96 21.1 20.6 21.0 21.3 0.67", "Ga 26 (4 O) 3.99 14.7 13.1 13.3 13.8 0.14"]}, "run_times": ["r²SCAN ground state, with core levels and field gradients, in VASP, 2 runs (162 to 163 atoms): 645 to 688 s each on 16 vCPUs (AMD EPYC, Intel Xeon).", "LAK ground state, with core levels and field gradients, in VASP (163 atoms): 617 s on 16 vCPUs (AMD EPYC).", "HSE06 ground state, with core levels and field gradients, in VASP (163 atoms): 2,847 s on 16 vCPUs (AMD EPYC)."]}